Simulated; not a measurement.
{"formula": "Sc2GeI2", "space_group": "R-3m", "property": "one free layer's structure and bands, and the energy to peel it off the crystal", "method": {"name": "r²SCAN+rVV10, with HSE06 for the gap that is marked so", "program": "dft", "known_error": "In our tests its exfoliation energies lay within the wide scatter of measurements for three crystals and 35% under the one measurement for a fourth, the gaps of 11 monolayers were on average a fifth narrower than tunnelling spectra give on a substrate (which itself narrows them), and the ionisation energies of three dichalcogenides were within 0.15 eV of the usual values on a substrate, so that with the narrow gaps their affinities came out 0.4 to 0.6 eV too large, while wide-gap BN's ionisation energy was 1.5 eV too small. Those tests were all without HSE06."}, "notes": ["The layer's other figures leave out spin–orbit coupling.", "The shortest contact between the crystal's layers is I–I.", "The layer was relaxed with about 14 Å of vacuum between its images, keeping its symmetry, and wasn't tested for distortions or unstable vibrations. Its cell is converged to about 0.3% by its stress, with any steps made between relaxations in fixed cells.", "The space group and the ground state are the bulk crystal's, as are the sizes of the errors in the later notes, though their warnings about the method hold for the layer too.", "The remaining notes are on the crystal's structure and ground state.", "With spin–orbit coupling a gap in r²SCAN+rVV10 is usually too narrow, so it needn't be nearer the real one than the gap without."], "caution": "Some of these results are doubtful; see the notes after them.", "values": {"exfoliation_energy_meV_per_Å2": 15.2, "exfoliation_energy_meV_per_atom": 42, "layer_band_gap_eV": 0.21, "layer_gap_is_direct": false, "layer_least_direct_gap_eV": 0.88, "layer_valence_top_at": "Γ", "layer_conduction_bottom_at": "M", "layer_band_gap_hse06_eV": 0.46, "layer_band_gap_with_spin_orbit_eV": 0.07, "layer_ionisation_energy_eV": 4.61, "layer_electron_affinity_eV": 4.41, "layer_magnetic_order": "none", "layer_thickness_between_outermost_nuclei_Å": 6.71, "layer_strain_when_freed_percent": 0.0, "layer_spacing_in_the_crystal_Å": 10.2, "shortest_contact_between_layers_Å": 4.2}, "structure": {"free_layer": {"layer_group_in_its_standard_setting": "p-3m1", "cell": {"a": 3.996, "b": 3.996, "gamma": 120.0}, "columns": ["element", "x", "y", "height_Å"], "atoms": [["Sc", 0.6667, 0.3333, -1.451], ["Sc", 0.3333, 0.6667, 1.451], ["Ge", 0.0, 0.0, 0.0], ["I", 0.3333, 0.6667, -3.353], ["I", 0.6667, 0.3333, 3.353]], "relaxed_in": "r²SCAN+rVV10"}, "bulk_crystal": {"cell": {"a": 3.996, "c": 30.61}, "sites": [["Sc", "6c", 0, 0, 0.3807], ["Ge", "3a", 0, 0, 0], ["I", "6c", 0, 0, 0.2239]], "relaxed_in": "r²SCAN+rVV10", "starting_structure": "a calculated one, made by putting other elements into a structure from the Materials Project or the Crystallography Open Database and relaxing it with the learned potential PET-OMat"}}, "ground_state": {"method": "r²SCAN+rVV10", "program": "dft", "energy_above_hull_meV_per_atom": 0, "magnetic_order": "none"}, "notes_on_the_results": {"notes": ["Where the edges lie is less sure than the gap, since other valleys may come close.", "In HSE06, by the DFT code, at the same positions and without spin–orbit coupling, the layer's gap is 0.46 eV, indirect by 0.76 eV. The crystal's gap in HSE06 is 0.41 eV.", "In the DFT code's r²SCAN+rVV10, the layer's gap is 0.07 eV with spin–orbit coupling and 0.21 eV without.", "The remaining notes are on the crystal's structure and ground state.", "In r²SCAN+rVV10, a gap as narrow as this crystal's is often half the real one, or less.", "Spin–orbit coupling takes the ground state's density of states at the Fermi level from 0.00 to 0.03 per eV per atom."]}, "run_times": {"this_property": ["r²SCAN+rVV10 single point, 9 runs (5 atoms): from 5 s (98 k-points, cell with vacuum) to 12 s (256 k-points) on 4 vCPUs (AMD EPYC), summing to 73 s.", "r²SCAN+rVV10 relaxation in a fixed cell (5 atoms, 64 k-points, cell with vacuum, 3 steps): 9 s on 4 vCPUs (AMD EPYC).", "r²SCAN+rVV10 single point with band energies, 4 runs (5 atoms, 64 k-points, cell with vacuum): from 9 s (bands at 71 k-points) to 14 s (bands at 33 k-points) on 4 vCPUs (AMD EPYC), summing to 50 s.", "HSE06 single point with band energies, 2 runs (5 atoms, 98 k-points, bands at 1 k-point): 13 s and 20 s (cell with vacuum) on 16 vCPUs (AMD EPYC).", "r²SCAN+rVV10+SOC single point with band energies, 2 runs (5 atoms, 98 k-points, cell with vacuum): 8 s (with a search for the band edges over many further k-points) and 10 s (bands at 10 k-points) on 16 vCPUs (AMD EPYC).", "Together these used 22 vCPU-minutes."]}}